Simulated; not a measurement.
{"formula": "TiVCP", "space_group": "P-6m2", "property": "plasma frequency and Fermi velocity", "method": {"name": "r²SCAN", "program": "The DFT code and BoltzTraP2 26.3.1", "known_error": "In our tests on 28 metals, its plasma frequencies missed the measured ones by 13% in the median and were mostly too high, most of all in the magnets Fe and FeSn, at 1.7 and 2.6 times the measured."}, "notes": ["BoltzTraP2 interpolated the bands from 1127 irreducible k-points. The sums over the Fermi surface are at 300 K, without spin–orbit coupling. The plasma frequency is Drude's, unscreened. All electrons are taken to have one mean free path λ, which isn't calculated. Correlations that make electrons heavier are left out."], "structure": {"cell": {"a": 3.124, "c": 11.11}, "sites": [["Ti", "2g", 0, 0, 0.3455], ["V", "2h", "1/3", "2/3", 0.1445], ["C", "2i", "2/3", "1/3", 0.2419], ["P", "1a", 0, 0, 0], ["P", "1d", "1/3", "2/3", 0.5]], "relaxed_in": "r²SCAN", "starting_structure": "a calculated one from the Open Quantum Materials Database"}, "values": {"plasma_frequency_eV": 2.18, "rms_fermi_velocity_1e5_m_per_s": 2.44, "resistivity_times_mean_free_path_1e-16_ohm_m2": 30.5, "lowest_plasma_frequency_eV": 2.17, "highest_plasma_frequency_eV": 2.18, "resistivity_times_mean_free_path_along_best_axis_1e-16_ohm_m2": 28.6, "resistivity_times_mean_free_path_along_worst_axis_1e-16_ohm_m2": 35.0}, "ground_state": {"method": "r²SCAN", "program": "dft", "energy_above_hull_meV_per_atom": 0, "magnetic_order": "none"}, "notes_on_the_results": {"notes": ["The plasma frequency is 2.18 eV in the ab plane and 2.17 along c, with a root mean square of 2.18. On their own k-mesh, these sums have 0.36 states per eV and atom at the Fermi level.", "The resistivity times λ is 28.6 × 10⁻¹⁶ Ω m² in the ab plane and 35.0 along c, with a harmonic mean of 30.5."]}, "run_times": {"this_property": ["r²SCAN single point with band energies, 2 runs (8 atoms, 676 k-points): 12 s (bands at 81 k-points) and 15 s (bands at 192 k-points) on 4 vCPUs (AMD EPYC).", "r²SCAN single point with band energies, 5 runs (8 atoms, 676 k-points): from 9 s (bands at 425 k-points) to 17 s (bands at 320 k-points) on 16 vCPUs, summing to 57 s.", "BoltzTraP2, band interpolation and Boltzmann transport, 4 runs (8 atoms, 9 bands): from 3 s (81 irreducible k-points) to 16 s (1,127 irreducible k-points) on 4 vCPUs (AMD EPYC), summing to 27 s.", "Together these used 19 vCPU-minutes."]}}